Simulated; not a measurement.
{"formula": "Ti3Al", "space_group": "Pm-3n", "property": "electric field gradients and quadrupole couplings", "method": {"name": "r²SCAN", "program": "dft", "known_error": "In our tests on 74 crystals, none a known magnet or with a U, 83 quadrupole couplings lay typically 10% from the measured ones, but small ones can be far off, and in four salts with nearly degenerate d orbitals Fe's Mössbauer splittings were mostly 1.6 to 3 times too large."}, "notes": ["The gradients are for atoms at rest. Vzz is the tensor's principal value of largest size. A coupling is the size of eQVzz/h, for the isotope's tabulated quadrupole moment Q (Stone, IAEA, INDC(NDS)-0833, 2021).", "The remaining notes are on the crystal's structure and ground state.", "r²SCAN can give a metal moments that are too large, or that the real one lacks, and can choose the wrong order."], "caution": "Some of these results are doubtful; see the notes after them.", "values": {"sites": {"Ti": {"Vzz_1e21_V_per_m2": 4.47, "asymmetry": 0.04, "Vzz_axis": "along ⟨100⟩ (towards a neighbouring Ti)", "isotope": "49Ti", "quadrupole_coupling_size_MHz": 26.7, "highest_NQR_line_MHz": 5.72}, "Al": {"Vzz_1e21_V_per_m2": 0.02}}}, "structure": {"cell": {"a": 5.123}, "sites": [["Ti", "6c", 0.25, 0, 0.5], ["Al", "2a", 0, 0, 0]], "relaxed_in": "r²SCAN", "starting_structure": "a calculated one from the Alexandria database"}, "ground_state": {"method": "r²SCAN", "program": "dft", "energy_above_hull_meV_per_atom": 66, "magnetic_order": "ferromagnetic", "kind_of_order_is_decided_in_this_method": false}, "notes_on_the_results": {"notes": ["Among the atoms of Ti, Vzz lies along 3 different directions.", "At Al, a coarser mesh of k-points may change the gradient by up to a quarter, or by 0.04 × 10²¹ V/m² where it is small.", "At Al the asymmetry comes out as 0.87, and 27Al's coupling and highest NQR line as 0.085 and 0.023 MHz. Only Vzz is given as a value, and it shows only that the gradient is near zero, since in a metal so small a one may be mostly the k-mesh's noise.", "The gradients are those of the magnetic state, whose order, uneven filling of the orbitals or slight distortion can give a site a gradient or an asymmetry that the structure's symmetry forbids. Where it makes a site's atoms differ, the largest is given. Vzz runs from +3.98 to +4.47 at Ti. An NQR line leaves out the hyperfine field of that order, which would split it.", "Where the asymmetry is near 1, Vzz's sign and axis say little.", "The remaining notes are on the crystal's structure and ground state.", "The crystal lies 66 meV per atom above another structure of this formula, one from the Materials Project in space group P6_3/mmc.", "The magnetic order is undecided, since the runs disagree on how the lowest states rank.", "In its magnetic order, a distortion shifts atoms by up to 0.01 Å, which is averaged out in the structure that is given."]}, "run_times": {"this_property": ["r²SCAN single point with electric field gradients, 2 runs (16 atoms, spin-polarised): 28 s (320 k-points) and 48 s (686 k-points) on 16 vCPUs (AMD EPYC)."]}}